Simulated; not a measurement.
{"title": "NH₃ forming from NH₂ and a neighbouring NH, on bare AlN(10-10) (after 3 HBr)", "sort": "an anion's removal by a neighbour's proton", "process": "chemical etching, by neutral molecules or atoms in a vacuum, with no ions, light or solvent", "equation": "*NH₂ + *NH → *N + NH₃(g)", "notation": "A star marks an atom that is bound to the rest of the solid, a dot a dangling bond, and (g) one molecule or atom in the gas.", "surface": "bare AlN(10-10). The surface had already been through *Al + *N + HBr(g) → *Al–Br + *N–H. Then came *Al + *NH + HBr(g) → *Al–Br + *NH–H. Then came *Al + *N + HBr(g) → *Al–Br + *N–H. Each earlier step gave the lowest such product that a search found, whatever its barrier. Their halogens were then tried in other places nearby, which gave no form over 0.1 eV lower.", "series": [{"series": "An anion takes a neighbour's proton and leaves (the earlier steps: 3 × HBr)", "what_changes": "the surface and its site", "here": "bare AlN(10-10); NH₂"}], "method": {"slab": "The slab was cut from the bulk crystal, with 4 bilayers and a bare, relaxed back. The lowest 2 are held. For this record DFT relaxed all but the 48 held atoms of the slab's 102 (Al₄₈N₄₈H₃Br₃), in a periodic cell of 10.56 by 9.95 Å at 118° (0.93 nm²) that is 25 Å high. The cell's sides and the held atoms' places were set beforehand, with our DFT code, another plane-wave PAW code.", "dft": "Plane-wave PAW DFT in VASP 6.6.1, with a cutoff of 500 eV, the Γ point alone, Gaussian smearing of 0.01 eV and a dipole correction. Each gas is one molecule in a box, at the same cutoff. The PAW datasets are VASP's Al, Br_GW, H_GW and N_GW_new, whose projectors are applied in real space on slabs. Structures were converged on r²SCAN+rVV10's own forces, to 0.03 eV/Å unless a doubt says otherwise, by our optimiser, in which a learned potential only chooses the next point. Each energy is then a single point from a fresh start, with its total moment held at a whole number. Where a closed shell on a slab had orbitals that polarise easily, or a narrow gap, a start with opposed moments was tried too, and a triplet if that won, if the gap was narrow or, in r²SCAN+rVV10, if one atom had filled and empty levels close together. A molecule with a small gap was tried at other total moments. Other methods began from r²SCAN+rVV10's moments, and on a slab kept an open shell's total. The lowest state is given, and that search can miss a lower one. The values in HSE06-D3(BJ), rev-vdW-DF2 and RPBE are such single points on r²SCAN+rVV10's structures, and not those methods' own minima or saddles. RPBE has no dispersion term, so can put a state that dispersion binds, as it does a large adsorbed molecule, far too high. Short launches in RPBE start each run, seed its spins, and print the charges of r²SCAN+rVV10's orbitals, which they then hold still. Their energies and forces, of which VASP can warn, aren't used. HSE06's exact exchange is on VASP's coarser grid (PRECFOCK = Fast), which by an estimate puts about 1% of such cases off by 0.02 to 0.05 eV, or over 10% of a small value.", "search": "Paths were searched with the potential PET-MAD (PET-MAD-S 1.6, learned from r²SCAN without spin), with D3(BJ) added. From 1 choice of reacting atoms it relaxed 95 poses with the bonds half made, tried to climb from 1 of them to saddles, and drove the bonds from 10 other starts, and found 11 paths, repeats included. 2 of the lowest paths were then tried in DFT. The record gives the lowest, preferring those without side reactions. Each saddle has a negative curvature in DFT, and was followed down on both sides. A lower path, or another reaction altogether, may exist. Beside those counts, a second search from 21 new starts, with another learned potential, offered DFT one further path. The path that is given came from it. The lowest product was also sought by a second search, from new starts.", "zero_point_terms": "They are harmonic, from the vibrations of 14 atoms at and around the reacting bonds, with all the others held. DFT's are from central differences of 0.03 Å, which soften the turning of an X–H, so that a free H₂'s or HF's reads up to about 200i cm⁻¹. "}, "known_errors": ["This sort of step hasn't been checked against measurements. Where 17 saddles from the same search were set against experiments, mostly for small molecules on silicon and metals, r²SCAN+rVV10's energy from the gas was off by 0.38 eV on average (70% of their mean size), and too low in 16. These checks, and any counts of repeated searches, are from calculations in our DFT code, another code. The quickest 26 of 28 steps that were searched afresh in both codes had the same sort of outcome, though in one a search found only a part of the path. Their r²SCAN+rVV10 barriers and other energies differed by a mean 0.018 eV (under 2%), and by at most 0.05 eV but for two reaction energies (0.13 and 0.28 eV), whose searches probably found different products. The other 2 weren't compared.", "In a random 44 steps with a whole barrier, a harder search from another seed moved that by a mean 0.04 eV (3%), and lowered no highest saddle by over 0.05 eV, but in two it found only a barrier 0.3 or 0.5 eV (5 or 48%) higher. Of eight with a partial or stray path, it lowered one by 1.05 eV (75% of those barriers' mean). Of 11 with no barrier, it gave a saddle in one. ", "Energies are electronic ones, extrapolated to no smearing, with no zero-point, thermal or entropy terms and no spin–orbit coupling. They hold for this slab and coverage, and the slab's size wasn't varied for this case.", "A surface that earlier steps prepared may not be in its lowest form. "], "reacting_bonds": {"mechanism_searched": "A proton moves from NH to NH₂, which leaves as NH₃.", "site_and_mechanism": "directly", "bonds_to_form": ["N91–H102"], "bonds_to_break": ["N96–H102"], "bonds_free_to_break_or_stay": ["N91–Al74", "N91–Al76"]}, "outcome": "One saddle was found on the path. The step's largest rise is from the surface before the step to the products apart.", "values": [{"quantity": "barrier", "definition": "The energy of the saddle less that of the surface before the step.", "eV": {"r²SCAN+rVV10": 3.14, "HSE06-D3(BJ)": 3.23, "rev-vdW-DF2": 2.94, "RPBE": 2.92}, "agreement": "The slab's 3 methods with dispersion span 0.29 eV, or 9% of r²SCAN+rVV10's value.", "zero_point_term_to_add_eV": {"r²SCAN+rVV10": -0.16}}, {"quantity": "reverse barrier", "definition": "The energy of the saddle less that of the path's end.", "eV": {"r²SCAN+rVV10": 0.3, "HSE06-D3(BJ)": 0.37, "rev-vdW-DF2": 0.26, "RPBE": 0.32}, "agreement": "The slab's 3 methods with dispersion span 0.11 eV, or 37% of r²SCAN+rVV10's value.", "zero_point_term_to_add_eV": {"r²SCAN+rVV10": -0.13}}, {"quantity": "largest rise", "definition": "Each method's own largest rise from one state to a later one, between the reactants and the products, among the states that it calculated. In r²SCAN+rVV10 it's from the surface before the step to the products apart. In r²SCAN+rVV10 its surface after the step lies 0.46 eV above the lowest product found, so a better way to the gas may need up to that much less.", "eV": {"r²SCAN+rVV10": 4.42, "HSE06-D3(BJ)": 4.5, "rev-vdW-DF2": 4.07, "RPBE": 3.28}, "agreement": "The slab's 3 methods with dispersion span 0.43 eV, or 10% of r²SCAN+rVV10's value.", "zero_point_term_to_add_eV": {"r²SCAN+rVV10": -0.14}}, {"quantity": "reaction energy", "definition": "The energy of the products apart less that of the surface before the step. It's negative where the step releases energy. The surface after was relaxed from this path's end, and may not be in its lowest form.", "eV": {"r²SCAN+rVV10": 4.42, "HSE06-D3(BJ)": 4.5, "rev-vdW-DF2": 4.07, "RPBE": 3.28}, "agreement": "The slab's 3 methods with dispersion agree on the sign, and span 0.43 eV, or 10% of r²SCAN+rVV10's value. RPBE, without dispersion, has the same sign as r²SCAN+rVV10.", "zero_point_term_to_add_eV": {"r²SCAN+rVV10": -0.14}}, {"quantity": "reaction energy to the lowest product found", "definition": "The same equation's energy, to the lowest product of a separate search over sites and conformers, which a learned potential proposed and DFT relaxed. No path to that product was calculated. This case's series take this value. Its route or site: directly. In it Al74 is bonded to N96, N80, N67 and Br101; Al76 is bonded to N93, N82, N69 and Br101; N96 is bonded to Al90, Al74 and Al77. The lowest product also has Al74–Br101, Al76–Br101, Al85–Br101 and Al87–Br97 formed, and Al88–Br101 and Al90–Br101 parted, which its energy includes.", "eV": {"r²SCAN+rVV10": 3.96, "HSE06-D3(BJ)": 3.89, "rev-vdW-DF2": 3.66, "RPBE": 3.26}, "agreement": "The slab's 3 methods with dispersion agree on the sign, and span 0.30 eV, or 8% of r²SCAN+rVV10's value. RPBE, without dispersion, has the same sign as r²SCAN+rVV10."}, {"quantity": "reaction energy before anything leaves", "definition": "The energy of the path's end less that of the surface before the step.", "eV": {"r²SCAN+rVV10": 2.83, "HSE06-D3(BJ)": 2.87, "rev-vdW-DF2": 2.67, "RPBE": 2.61}, "agreement": "The slab's 3 methods with dispersion agree on the sign, and span 0.20 eV, or 7% of r²SCAN+rVV10's value. RPBE, without dispersion, has the same sign as r²SCAN+rVV10.", "zero_point_term_to_add_eV": {"r²SCAN+rVV10": -0.03}}, {"quantity": "desorption energy of what leaves", "definition": "The energy of the products apart less that of the path's end. It includes the surface's relaxation afterwards, and no barrier to it was searched for. In r²SCAN+rVV10 its surface after the step lies 0.46 eV above the lowest product found, so a better way to the gas may need up to that much less.", "eV": {"r²SCAN+rVV10": 1.59, "HSE06-D3(BJ)": 1.64, "rev-vdW-DF2": 1.4, "RPBE": 0.68}, "agreement": "The slab's 3 methods with dispersion agree on the sign, and span 0.24 eV, or 15% of r²SCAN+rVV10's value. RPBE, without dispersion, has the same sign as r²SCAN+rVV10.", "zero_point_term_to_add_eV": {"r²SCAN+rVV10": -0.1}}], "rate_constants": {"about": "log₁₀ of rates in s⁻¹ over one saddle at one site, by harmonic transition-state theory. Each takes its method's energies, and r²SCAN+rVV10's quantum vibrations of the atoms that the zero-point terms cover, with those under 50 cm⁻¹ raised to that. The spread is that of the methods with dispersion. It isn't the whole error, since tunnelling, other paths, anharmonic motion and the other atoms' entropy are left out. None is given where a barrier is too low for the theory, or from a molecule that the method binds by under 3kT. They haven't been checked against measurements, and aren't rates of growth or etching.", "tables": [{"of": "From the surface before the step over the saddle. The products lie above this saddle, so the whole step can be far slower.", "rates": [{"celsius": 25, "log10_per_second": {"r²SCAN+rVV10": -37.4, "HSE06-D3(BJ)": -39.1, "rev-vdW-DF2": -34.1, "RPBE": -33.8}, "spread_in_decades": 5.0}, {"celsius": 250, "log10_per_second": {"r²SCAN+rVV10": -15.5, "HSE06-D3(BJ)": -16.5, "rev-vdW-DF2": -13.6, "RPBE": -13.5}, "spread_in_decades": 2.9}, {"celsius": 600, "log10_per_second": {"r²SCAN+rVV10": -3.8, "HSE06-D3(BJ)": -4.4, "rev-vdW-DF2": -2.7, "RPBE": -2.6}, "spread_in_decades": 1.7}]}, {"of": "Backwards from the path's end over the saddle.", "rates": [{"celsius": 25, "log10_per_second": {"r²SCAN+rVV10": 9.4, "HSE06-D3(BJ)": 8.3, "rev-vdW-DF2": 10.0, "RPBE": 9.1}, "spread_in_decades": 1.7}, {"celsius": 250, "log10_per_second": {"r²SCAN+rVV10": 10.7, "HSE06-D3(BJ)": 10.0, "rev-vdW-DF2": 11.0, "RPBE": 10.5}, "spread_in_decades": 1.0}, {"celsius": 600, "log10_per_second": {"r²SCAN+rVV10": 11.4, "HSE06-D3(BJ)": 11.0, "rev-vdW-DF2": 11.6, "RPBE": 11.3}, "spread_in_decades": 0.6}]}]}, "states": {"about": "All of these are r²SCAN+rVV10's, unless a key names another method. An atom's number is its place in the cell, and a bonded neighbour is any atom within about 1.3 times the sum of the covalent radii, which at a saddle can be a mere contact. Energies count from the surface before the step, with any arriving gas far away. An imaginary wavenumber is from DFT's curvature along a direction that the optimiser's model gave, so its size is roughly a lower limit. Stiff vibrations are the harmonic ones above 1300 cm⁻¹, of the atoms around the reacting bonds alone. A slab's gap and edges are those of the whole thin slab at its k-points, surface states and underside included, so they aren't the material's own. Where a molecule has no bound empty level, its LUMO is a state of its box. The dipole is the whole cell's, and is positive where its positive end is on top. Bader's charges are from VASP's smooth valence density, in basins that critic2 found, and in tests lay up to 0.23 e from those of our DFT code (about 6% of Si's, and 10% of H's). ", "in_order": [{"state": "the surface before the step", "is": "a minimum", "energy_eV": 0.0, "lengths_Å": {"N91–H102": 3.26, "N96–H102": 1.02, "N91–Al74": 1.88, "N91–Al76": 1.91}, "stiff_vibrations_per_cm": [1590, 3208, 3394, 3411], "bonded_neighbours_Å": {"Al74": "N96 1.87, N67 1.87, N91 1.88, N80 1.89", "Al76": "N93 1.80, N82 1.90, N91 1.91, N69 1.92", "N91": "H98 1.02, H100 1.03, Al74 1.88, Al76 1.91", "N96": "H102 1.02, Al74 1.87, Al77 1.91, Al90 1.92", "H102": "N96 1.02"}, "bader_charges_e": {"Al74": 2.42, "Al76": 2.41, "N91": -1.77, "N96": -2.04, "H102": 0.43}, "gap_eV": {"r²SCAN+rVV10": 3.07, "HSE06-D3(BJ)": 3.81}, "band_edges_from_the_vacuum_eV": {"r²SCAN+rVV10": {"highest_filled": -6.74, "lowest_empty": -3.67}, "HSE06-D3(BJ)": {"highest_filled": -7.31, "lowest_empty": -3.49}}, "dipole_e_Å": -0.54}, {"state": "the path's start", "is": "a minimum", "energy_eV": 0.0, "lengths_Å": {"N91–H102": 3.26, "N96–H102": 1.02, "N91–Al74": 1.88, "N91–Al76": 1.91}}, {"state": "the saddle", "is": "a saddle", "energy_eV": 3.14, "lengths_Å": {"N91–H102": 1.28, "N96–H102": 1.57, "N91–Al74": 1.99, "N91–Al76": 2.29}, "angles_deg": {"N96–H102–N91": 145, "Al74–N91–H102": 61, "Al76–N91–H102": 159}, "imaginary_wavenumber_per_cm": 1274, "stiff_vibrations_per_cm": [1416, 1582, 1776, 3083, 3213], "bonded_neighbours_Å": {"Al74": "H102 1.77, N96 1.81, N67 1.82, N80 1.86, N91 1.99", "Al76": "N93 1.79, N82 1.87, N69 1.90, N91 2.29", "N91": "H98 1.03, H100 1.04, H102 1.28, Al74 1.99, Al76 2.29", "N96": "Al74 1.81, Al90 1.85, Al77 1.89", "H102": "N91 1.28, Al74 1.77"}, "bader_charges_e": {"Al74": 2.41, "Al76": 2.38, "N91": -1.64, "N96": -2.22, "H102": 0.42}, "gap_eV": {"r²SCAN+rVV10": 2.87, "HSE06-D3(BJ)": 3.61}, "dipole_e_Å": -0.58}, {"state": "the path's end", "is": "a minimum", "energy_eV": 2.83, "lengths_Å": {"N91–H102": 1.03, "N96–H102": 2.51, "N91–Al74": 2.04, "N91–Al76": 2.6}, "stiff_vibrations_per_cm": [1409, 1589, 1621, 3005, 3295, 3311], "bonded_neighbours_Å": {"Al74": "N96 1.78, N67 1.88, N80 1.89, N91 2.04", "Al76": "N93 1.77, N82 1.83, N69 1.84", "N91": "H98 1.03, H102 1.03, H100 1.04, Al74 2.04", "N96": "Al74 1.78, Al90 1.82, Al77 1.83", "H102": "N91 1.03"}, "bader_charges_e": {"Al74": 2.4, "Al76": 2.36, "N91": -1.56, "N96": -2.33, "H102": 0.49}, "gap_eV": {"r²SCAN+rVV10": 2.83, "HSE06-D3(BJ)": 3.56}, "dipole_e_Å": -0.58}, {"state": "the surface after the step", "is": "a minimum", "bonded_neighbours_Å": {"Al74": "N96 1.74, N67 1.84, N80 1.85", "Al76": "N93 1.76, N82 1.83, N69 1.86", "N96": "Al74 1.74, Al90 1.82, Al77 1.83"}, "bader_charges_e": {"Al74": 2.33, "Al76": 2.33, "N96": -2.32}, "gap_eV": {"r²SCAN+rVV10": 2.45, "HSE06-D3(BJ)": 3.25}, "band_edges_from_the_vacuum_eV": {"r²SCAN+rVV10": {"highest_filled": -6.88, "lowest_empty": -4.43}, "HSE06-D3(BJ)": {"highest_filled": -7.44, "lowest_empty": -4.19}}, "dipole_e_Å": -0.76}, {"state": "the leaving gas", "is": "a molecule of NH₃", "lengths_Å": {"N91–H102": 1.01}, "stiff_vibrations_per_cm": [1662, 1662, 3443, 3565, 3565], "bonded_neighbours_Å": {"N91": "H102 1.01, H98 1.01, H100 1.01", "H102": "N91 1.01"}, "bader_charges_e": {"N91": -1.2, "H102": 0.39}, "homo_lumo_gap_eV": {"r²SCAN+rVV10": 6.21, "HSE06-D3(BJ)": 6.76}}]}, "structures": {"about": "Positions in Å of the reacting groups and the atoms that hold them, with the vacuum along +z. The minima and saddles are r²SCAN+rVV10's. The slab is periodic in its plane, so two bonded atoms may be printed a cell apart.", "the path's start": "N67 -4.41 8.27 12.26; N69 -1.71 9.73 12.26; Al74 -4.72 8.83 14.02; Al76 -1.93 10.34 14.06; Al77 -7.44 7.28 14.03; N80 -5.57 10.51 14.02; N82 -2.88 11.98 14.10; Al90 -4.92 5.77 14.89; N91 -3.16 9.22 15.00; N93 -0.30 10.42 14.83; N96 -5.74 7.51 14.87; H98 -2.72 8.44 15.48; H100 -3.46 9.78 15.82; H102 -5.93 7.73 15.85", "the saddle": "N67 -4.39 8.27 12.18; N69 -1.72 9.72 12.27; Al74 -4.82 8.83 13.87; Al76 -1.94 10.33 14.06; Al77 -7.36 7.30 14.12; N80 -5.56 10.53 14.00; N82 -2.87 11.95 14.11; Al90 -4.95 5.85 14.89; N91 -3.41 9.05 15.25; N93 -0.33 10.39 14.85; N96 -5.65 7.56 14.86; H98 -2.70 8.47 15.72; H100 -3.61 9.78 15.96; H102 -4.40 8.29 15.49", "the path's end": "N67 -4.38 8.28 12.25; N69 -1.70 9.73 12.23; Al74 -4.78 8.77 14.02; Al76 -1.80 10.50 13.90; Al77 -7.40 7.28 14.08; N80 -5.53 10.50 14.03; N82 -2.87 11.97 14.09; Al90 -5.00 5.87 14.88; N91 -3.31 9.04 15.42; N93 -0.31 10.38 14.85; N96 -5.75 7.52 14.83; H98 -2.29 8.96 15.54; H100 -3.58 9.82 16.06; H102 -3.63 8.22 15.97"}, "run_times": ["search for the lowest product with the learned potential PET-MAD and D3(BJ), 4 runs (98 to 102 atoms): 140 to 225 s each on 16 vCPUs (AMD EPYC, Intel Xeon).", "r²SCAN+rVV10 relaxation in VASP, with the learned potential PET-MAD choosing the steps (96 atoms): 227 s on 16 vCPUs (AMD EPYC).", "r²SCAN+rVV10 single point in VASP, after a rough start in RPBE, 20 runs (96 to 102 atoms): 139 to 856 s each on 32 vCPUs (AMD EPYC, Intel Xeon).", "r²SCAN+rVV10 relaxation of a molecule in VASP, with the learned potential PET-MAD choosing the steps, 3 runs (2 to 4 atoms): 61 to 102 s each on 8 vCPUs (AMD EPYC).", "r²SCAN+rVV10 single point of a molecule in VASP, after a rough start in RPBE, 3 runs (2 to 4 atoms): 95 to 112 s each on 8 vCPUs (AMD EPYC, Intel Xeon).", "r²SCAN+rVV10 relaxation in VASP, with the learned potential PET-MAD choosing the steps, 15 runs (98 to 102 atoms): 155 to 727 s each on 32 vCPUs (AMD EPYC, Intel Xeon).", "relaxations with the learned potential PET-MAD and D3(BJ), 3 runs (98 to 102 atoms): 188 to 571 s each on 8 vCPUs (AMD EPYC, Intel Xeon).", "search for the step's paths with the learned potential PET-MAD and D3(BJ) (102 atoms): 417 s on 16 vCPUs (AMD EPYC).", "starts for a second search with the learned potential PET-MAD and D3(BJ) (102 atoms): 239 s on 8 vCPUs (AMD EPYC).", "searches for saddles and their ends with a learned potential, and not DFT (102 atoms): 28 s on one shared H100.", "single points on a second search's paths with the learned potential PET-MAD and D3(BJ) (102 atoms): 41 s on 4 vCPUs (Intel Xeon).", "r²SCAN+rVV10 search for saddles and their ends in VASP, with the learned potential PET-MAD choosing the steps (102 atoms): 3,192 s on 32 vCPUs (Intel Xeon).", "first guesses at the step's saddles with the learned potential PET-MAD and D3(BJ) (102 atoms): 215 s on 16 vCPUs (AMD EPYC).", "relaxations with a learned potential, and not DFT (98 atoms): 11 s on one shared H100.", "checks of the proposed structures with the learned potential PET-MAD and D3(BJ) (102 atoms): 58 s on 8 vCPUs (AMD EPYC).", "rev-vdW-DF2 single point in VASP, after a rough start in RPBE, 5 runs (98 to 102 atoms): 93 to 198 s each on 16 vCPUs (AMD EPYC).", "RPBE single point in VASP, after a rough start in RPBE, 5 runs (98 to 102 atoms): 83 to 130 s each on 16 vCPUs (AMD EPYC, Intel Xeon).", "HSE06-D3(BJ) single point in VASP, after a rough start in RPBE, 5 runs (98 to 102 atoms): 276 to 312 s each on 32 vCPUs (AMD EPYC, Intel Xeon).", "rev-vdW-DF2 single point of a molecule in VASP, after a rough start in RPBE (4 atoms): 33 s on 8 vCPUs (AMD EPYC).", "RPBE single point of a molecule in VASP, after a rough start in RPBE (4 atoms): 18 s on 8 vCPUs (AMD EPYC).", "HSE06-D3(BJ) single point of a molecule in VASP, after a rough start in RPBE (4 atoms): 27 s on 8 vCPUs (AMD EPYC).", "r²SCAN+rVV10 force constants by finite differences in VASP, 4 runs (98 to 102 atoms): 2,826 to 3,451 s each on 32 vCPUs (AMD EPYC, Intel Xeon).", "r²SCAN+rVV10 force constants by finite differences in VASP (4 atoms): 451 s on 8 vCPUs (AMD EPYC)."]}